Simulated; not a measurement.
{"formula": "TiPd2Au", "space_group": "Pmmn", "property": "orbital make-up of the electronic states", "method": {"name": "r²SCAN, with Löwdin's projections of the states", "program": "our DFT code", "known_error": "In our tests on 61 crystals, our DFT code and VASP agreed within 0.05 eV on a centre and 1 point on a share nine times in ten, but another choice of orbitals often changes a share by 10 to 60% of itself, and typically moves a centre by 0.1 eV, or by 0.3 for an early metal's d and 0.7 for a metal's p."}, "notes": ["Our DFT code projects the states on free atoms' orbitals, made orthogonal by Löwdin's method, and our own script averages over energy, so counts and shares are approximate.", "A shell's centre is the mean energy of the middle 80% of its filled states, over all its element's atoms, and its marks are the means around their 10% and 90% points. Its count includes its share of the bonds, so a formally empty shell has one too.", "Energies are from the Fermi level, and states are counted down to −12 eV, or −17 for Ti 3d. A shell may have gaps between its marks, so its centre is a mean and needn't be a level. Weight in a distant band can pull a mark far out, and the centre too.", "Densities of states are of both spins, and are converged to about 5%, except beside narrow peaks and in dips. Those at the Fermi level are averaged over about 0.1 eV, so beside a steep edge they take in its tail.", "The rest of the states lies in shells that aren't named, such as most elements' outer s, or in no orbital, as between the atoms. Most metals' empty p shells aren't projected on, so their neighbours' counts and shares take in part of that weight.", "These states are calculated without spin–orbit coupling, which would split Au 5d."], "values": {"filled_shells": {"Ti 3d": {"electrons_per_atom": 2.7, "centre_eV": -2.26, "lower_mark_eV": -5.7, "upper_mark_eV": -0.2}, "Pd 4d": {"electrons_per_atom": 9.3, "centre_eV": -3.18, "lower_mark_eV": -5.5, "upper_mark_eV": -1.5}, "Au 5d": {"electrons_per_atom": 9.6, "centre_eV": -5.12, "lower_mark_eV": -6.2, "upper_mark_eV": -2.4}}, "states_at_the_fermi_level_per_eV_per_atom": 0.5, "mean_states_per_eV_per_atom_in_ranges_from_the_fermi_level": {"−1.5 to 0 eV": 0.66, "−0.3 to 0 eV": 0.59, "0 to 0.3 eV": 0.51, "0 to 1.5 eV": 1.02}, "shares_at_the_fermi_level_percent": {"Ti 3d": 54, "Pd 4d": 17, "Au 5d": 5, "the rest": 24}, "states_at_the_fermi_level_per_eV_per_atom_of_its_element": {"Ti 3d": 1.09, "Pd 4d": 0.17, "Au 5d": 0.097}}, "structure": {"origin_choice": 2, "cell": {"a": 4.594, "b": 5.565, "c": 4.838}, "sites": [["Ti", "2a", 0.25, 0.25, 0.1654], ["Pd", "4e", 0.25, 0.0003, 0.6682], ["Au", "2b", 0.25, 0.75, 0.1644]], "relaxed_in": "r²SCAN", "starting_structure": "a calculated one from the Alexandria database"}, "ground_state": {"method": "r²SCAN", "program": "our DFT code", "energy_above_hull_meV_per_atom": 5, "magnetic_order": "none"}, "notes_on_the_results": {"notes": ["Within 1.5 eV of the Fermi level the density of states, per eV and atom and averaged over about 0.1 eV, is highest (2.49) at +1.40 eV. Within 1.5 eV of the Fermi level it is lowest (0.35) at −0.60 eV."]}, "run_times": {"this_property": ["Our DFT code, r²SCAN single point with density of states (8 atoms, 448 k-points, 2,352-point k-mesh for the density of states): 29 s on 16 vCPUs (AMD EPYC)."]}}